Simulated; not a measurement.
{"formula": "Li2FeBr4", "space_group": "Cmmm", "property": "relaxed structure and formation energy", "method": {"name": "r²SCAN+U (U = 2.5 eV on Fe)", "program": "dft", "known_error": "On oxides and halides with a U in our tests, it missed measured formation enthalpies by 0.03 eV per atom and volumes by 1% on average. Its competing phases and elements may have used any of our builds. Put on one zero, their energies agreed within 0.13 meV per atom in nine of ten, but about one magnetic run in fifty ended in another state."}, "notes": ["A learned potential took the relaxation's first steps, and DFT finished it. No distortion of lower symmetry was looked for, except any that an order of spins or orbitals brings, so the crystal may be unstable against one.", "The hull is built from a list of measured and predicted phases of these elements, in the same method. Most of those were relaxed by a learned potential and then loosely by DFT, which in a few left the potential's cell as it was.", "The energies of the metals with a U, and of O₂, F₂ and Cl₂, each have a shift that is fitted to measured formation enthalpies.", "A label such as Br1 counts that element's sites, in the structure's order.", "The formation energy is relative to bcc Li, Fe's fitted energy and solid Br₂.", "Its gap is called direct or indirect in the zone of the magnetic cell, which is twice as large as the crystal's primitive cell and folds its bands.", "In our tests on five chlorides and bromides, the gap in r²SCAN with a U was up to 1.5 eV too narrow.", "r²SCAN+U can choose the wrong magnetic order, or give one to a crystal that really has none."], "caution": "Some of these results are doubtful; see the notes after them.", "values": {"formation_energy_eV_per_atom": -1.354, "energy_above_hull_meV_per_atom": 2, "band_gap_eV": 3.34, "gap_is_direct": false, "least_direct_gap_eV": 3.43, "density_g_per_cm3": 3.94, "volume_Å3_per_atom": 23.45, "magnetic_order": "antiferromagnetic", "kind_of_order_is_decided_in_this_method": true, "net_moment_μB_per_formula_unit": 0.0, "dimensions_of_bonding": 3, "is_polar": false, "nearest_neighbours_Å": {"Fe–Br": 2.62, "Li–Br": 2.71}, "neighbours": {"Li": "6 Br (2 at 2.71 and 4 at 2.76 Å) [LiBr₆ octahedron, angles 86 to 94°]", "Fe": "6 Br (2 at 2.62 and 4 at 2.67 Å) [FeBr₆ octahedron]", "Br1": "2 Fe at 2.67 Å and 2 Li at 2.71 Å", "Br2": "1 Fe at 2.62 Å and 4 Li at 2.76 Å"}, "shortest_distances_of_other_pairs_Å": {"Li–Fe": 3.86, "Li–Li": 3.88, "Fe–Fe": 3.88}, "lowest_mixture_of_other_formulas": [{"formula": "LiBr", "space_group": "P6_3mc", "share_of_atoms": 0.571, "formation_energy_eV_per_atom": -1.743, "structure_is_from": "the Materials Project"}, {"formula": "FeBr2", "space_group": "C2/m", "share_of_atoms": 0.429, "formation_energy_eV_per_atom": -0.84, "structure_is_from": "the Materials Project"}], "energy_above_that_mixture_meV_per_atom": 2}, "structure": {"cell": {"a": 7.832, "b": 10.814, "c": 3.877}, "sites": [["Li", "4e", 0.25, 0.25, 0], ["Fe", "2c", 0.5, 0, 0.5], ["Br", "4g", 0.2649, 0, 0], ["Br", "4j", 0, 0.2579, 0.5]], "relaxed_in": "r²SCAN+U (U = 2.5 eV on Fe)", "before_relaxation": {"source": "a calculated one from the Materials Project", "space_group": "Cmmm", "cell": {"a": 7.888, "b": 11.004, "c": 3.806}, "sites": [["Li", "4e", 0.25, 0.25, 0], ["Fe", "2c", 0.5, 0, 0.5], ["Br", "4g", 0.2666, 0, 0], ["Br", "4j", 0, 0.26, 0.5]]}}, "notes_on_the_results": {"notes": ["Through its 6 Br, Li shares edges with 4 Li and 4 Fe, and corners with 6 Li (Li–Br–Li 175 to 176°). Through its 6 Br, Fe shares edges with 8 Li and 2 Fe.", "The LiBr in the mixture lies 7 meV per atom below its usual form, which is in space group Fm-3m (COD 9008664).", "Another structure of this formula, one from the Materials Project in space group Imma, lies 4 meV per atom above the crystal, which counts as a tie, and its volume is about 3% larger.", "The relaxed crystal is itself among the listed phases, one from the Materials Project, and the Materials Project or the COD lists a sample in its space group.", "Occupations of the d shells' natural orbitals, out of 1 for each spin, with U = 2.5 eV on Fe: Fe, majority 1.00 × 5 and minority 0.99, 0.16, 0.09, 0.03, 0.02.", "The electrons with a U may settle in several states, and this is the lowest that a search found in this cell."]}, "run_times": {"relaxation_and_ground_state": ["r²SCAN+U single point, 15 runs: from 5 s (7 atoms, 54 k-points, spin-polarised) to 15 s (7 atoms, 240 k-points, spin-polarised) on 4 vCPUs (AMD EPYC), summing to 2.1 min.", "r²SCAN+U single point (14 atoms, 120 k-points, spin-polarised): 8 s on 16 vCPUs (AMD EPYC).", "r²SCAN+U search for the lowest filling of the orbitals, 2 runs (spin-polarised, light settings): 11 s (7 atoms, 16 k-points) and 12 s (14 atoms, 8 k-points) on 4 vCPUs (AMD EPYC).", "r²SCAN+U relaxation (7 atoms, 54 k-points, spin-polarised, 6 steps): 11 s on 4 vCPUs (AMD EPYC).", "r²SCAN+U single point with band energies, 2 runs (14 atoms, 120 k-points, spin-polarised): 14 s (bands at 40 k-points) and 21 s (bands at 72 k-points) on 16 vCPUs (AMD EPYC).", "Together these used 22 vCPU-minutes."]}}